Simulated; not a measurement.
{"formula": "La2RhAl3", "space_group": "P6_3/mmc", "property": "surface energy and work function", "of": {"face": "(0 0 0 1)", "terminations": ["Rh, with La at 0.51 Å beneath it as cut", "La, with 3 Al at 1.67 Å beneath it as cut"]}, "method": {"name": "r²SCAN on a slab", "program": "dft", "known_error": "In our r²SCAN tests, work functions were 0.2 eV too low on average and up to 0.7 (37 faces of 16 crystals), and five elements' mean surface energies within 21% of measurement; compounds' are untested."}, "notes": ["The surface stress is rough: in our test on one face of a metal, it went from 0.8 to 1.9 N/m with the mesh and the thickness.", "The cut breaks 20.6 La–Al (3.23 Å), 10.3 La–La (3.50 Å), 10.3 La–Rh (3.39 Å) and 10.3 Rh–Al (2.69 Å) bonds per nm², for the two new faces together.", "The slab's two sides differ, so its energy and stress are their means, and any pair of numbers is in the order of the terminations.", "The slab is bare and stoichiometric. A learned potential (PET-OMat) chose its cut and starting positions, from which r²SCAN relaxed it, with its middle held. A reconstruction may have been missed, and no other thickness was tried."], "values": {"mean_surface_energy_J_per_m2": 1.38, "work_function_eV": [2.45, 1.75], "mean_tensile_surface_stress_averaged_over_directions_N_per_m": 2.7, "outer_atoms_move_out_from_slab_middle_A": [{"Rh": -0.4}, {"La": -0.07}]}, "structure": {"cell": {"a": 5.802, "c": 8.734}, "sites": [["La", "4f", "1/3", "2/3", 0.0584], ["Rh", "2a", 0, 0, 0], ["Al", "6h", 0.8444, 0.6888, 0.25]], "relaxed_in": "r²SCAN", "starting_structure": "a calculated one from the Alexandria database", "slab": {"atoms": 24, "thickness_A": 17.5, "surface_cell": {"a": 5.8, "b": 5.8, "gamma": 120.0}}}, "ground_state": {"method": "r²SCAN", "program": "dft", "energy_above_hull_meV_per_atom": 28, "magnetic_order": "none"}, "notes_on_the_results": {"notes": ["Another cut of this face gives 1.33 J/m²."]}, "run_times": {"this_property": ["The learned potential PET-OMat, first guess at the structure, which DFT may not use (12 atoms): 8 s on 4 vCPUs (Intel Xeon).", "The learned potential PET-OMat, screening and relaxations of candidate slabs, 3 runs (at most 112 atoms): from 35 s (1 face) to 3.4 min (12 faces) on 16 vCPUs (AMD EPYC), summing to 5.2 min.", "r²SCAN relaxation in a fixed cell, 6 runs (cell with vacuum): from 18 s (24 atoms, 49 k-points, 5 steps) to 7.8 min (72 atoms, 16 k-points, 11 steps) on 16 vCPUs, summing to 14 min.", "r²SCAN single point, 12 runs: from 7 s (12 atoms, 800 k-points) to 2.3 min (72 atoms, 30 k-points, cell with vacuum) on 16 vCPUs, summing to 10 min.", "Together these used 7.9 vCPU-hours.", "These runs were for 6 cuts of its faces together."]}}